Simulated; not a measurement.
{"formula": "Sr2Cu2ZrSe5", "space_group": "C2/m", "property": "spin–orbit splittings at the band edges", "method": {"name": "r²SCAN with spin–orbit coupling", "program": "dft", "known_error": "In our tests on 11 semiconductors with no atom heavier than tellurium, r²SCAN's split-off energies were typically 5% under the measured ones (in Carrier and Wei, arXiv:cond-mat/0403409), while its gaps are usually too narrow, and its spin splittings have had only one test against measurement (Sakano et al., arXiv:1205.3005)."}, "notes": ["The bands, and so the gap, were made self-consistent with spin–orbit coupling, with no atom moved.", "The crystal has an inversion, which with time reversal keeps every level twofold, so no band's spins are split.", "Coordinates of k are in the reciprocal axes of the conventional cell.", "The remaining notes are on the crystal's structure and ground state.", "r²SCAN puts Cu's and Ag's filled d levels too high, so such a compound's gap is typically 0.6 to 1.1 eV too narrow, and can close."], "caution": "Some of these results are doubtful; see the notes after them.", "values": {"r²SCAN_gap_without_the_coupling_eV": 0.16, "r²SCAN_gap_with_the_coupling_eV": 0.11, "valence_top_at": "Γ", "conduction_bottom_at": "zone-boundary point k = (1, 0, 0)", "valence_spin_splitting_meV": 0, "valence_spin_splitting_coefficient_α_eV_Å": 0, "conduction_spin_splitting_meV": 0, "conduction_spin_splitting_coefficient_α_eV_Å": 0}, "structure": {"cell": {"a": 13.59, "b": 4.043, "c": 9.511, "beta": 116.08}, "sites": [["Sr", "4i", 0.1717, 0, 0.7013], ["Cu", "4i", 0.4467, 0, 0.7157], ["Zr", "2a", 0, 0, 0], ["Se", "2d", 0, 0.5, 0.5], ["Se", "4i", 0.1555, 0, 0.3023], ["Se", "4i", 0.3809, 0, 0.0545]], "relaxed_in": "r²SCAN", "starting_structure": "a calculated one, made by putting other elements into a structure from the Materials Project or the Crystallography Open Database and relaxing it with the learned potential PET-OMat"}, "ground_state": {"method": "r²SCAN", "program": "dft", "energy_above_hull_meV_per_atom": 7, "magnetic_order": "none"}, "notes_on_the_results": {"notes": ["Without the coupling, the valence edge at Γ has three levels within 319 meV. With it, the second pair of levels there lies 109 meV lower than the first, and the third 395 meV lower. The closest fit to one threefold level has a split-off energy of 196 meV. That doesn't count as a value, since levels so far apart may be unrelated, and fit by chance.", "Without the coupling, the conduction edge isn't a threefold level that lies clear of the other bands, so it gets no split-off energy."]}, "run_times": {"this_property": ["r²SCAN+SOC single point with band energies (10 atoms, 81 k-points, with a search for the band edges over many further k-points): 21 s on 16 vCPUs (AMD EPYC)."]}}